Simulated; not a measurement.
{"formula": "ScCu12", "space_group": "I4/mmm", "property": "Bader charges", "method": {"name": "r²SCAN, with Bader's analysis of the density", "program": "our DFT code", "known_error": "In our tests on over 100 crystals, our DFT code's and VASP's mean charges of an element differed by 0.01 e in the median, and by about 0.3 e at most, in perchlorates, where our DFT code's match a calculation with all the electrons."}, "notes": ["Sites are numbered by element in the order of the structure's list, and are given only where an element's atoms differ by 0.05 e or more.", "A Bader charge is not an oxidation state: in a salt it's usually smaller, and in an alloy it also counts how the atoms share the space.", "Our own script averages the atoms' charges, and gives any maximum of the density on a bond between two like atoms of a non-metal or metalloid to those atoms.", "Electrons between the atoms, as in an electride, count as an atom's unless the density has a maximum there."], "structure": {"cell": {"a": 8.29, "c": 4.74}, "sites": [["Sc", "2a", 0, 0, 0], ["Cu", "8f", 0.25, 0.25, 0.25], ["Cu", "8i", 0.3535, 0, 0], ["Cu", "8j", 0.2832, 0.5, 0]], "relaxed_in": "r²SCAN", "starting_structure": "a calculated one from the Alexandria database"}, "values": {"mean_charges_e": {"Sc": 1.68, "Cu": -0.14}, "charges_of_unlike_sites_e": {"Cu1": -0.17, "Cu2": -0.06, "Cu3": -0.2}, "mean_basin_volumes_Å3": {"Sc": 11.4, "Cu": 12.6}}, "ground_state": {"method": "r²SCAN", "program": "our DFT code", "energy_above_hull_meV_per_atom": 37, "magnetic_order": "none"}, "run_times": {"this_property": ["Our DFT code, r²SCAN single point with Bader charges (13 atoms, 648 k-points): 80 s on 4 vCPUs (Intel Xeon)."]}}